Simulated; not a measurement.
{"formula": "PrYbS3", "space_group": "Cmcm", "property": "altermagnetism and spin splitting", "method": {"name": "r²SCAN", "program": "our DFT code", "known_error": "Its classing of a given order agreed with a second analysis for all 137 antiferromagnets in our tests, so it is as sure as the calculated order and structure."}, "notes": ["These values belong to the calculated collinear order, which may well not be the real one, and another order would have others.", "The class leaves out the moments of the 4f electrons that are held in the core, and so holds only while those have no order of their own.", "The values leave out spin–orbit coupling.", "The remaining notes are on the crystal's structure and ground state.", "One compound that might be among its lowest competing phases, Pr₄Yb₁₁S₂₂ (structure by analogy, space group C2/m, with 37 atoms in its primitive cell), went uncalculated, so the energy above the hull may be too low.", "Pr is calculated as trivalent, with its 4f electrons held in the core, so their moment and levels are left out. Its PAW file is pslibrary's, regenerated with an added f projector that was set by agreement with VASP.", "r²SCAN binds trivalent Yb too weakly, by about 0.6 eV for each Yb atom beyond its usual error, and divalent YbCl₂ by 0.4, in our tests against measurement. It also puts Yb's filled 4f levels too high, which narrows the gap of a compound of divalent Yb or closes it.", "The ground state's values with spin–orbit coupling are our DFT code's without it, plus the changes that VASP finds in r²SCAN, since our DFT code can't add it with our PAW files that hold 4f electrons in the core.", "r²SCAN can give a metal moments that are too large, or that the real one lacks, and can choose the wrong order."], "caution": "The crystal's structure or ground state is in some doubt; see the notes after the results.", "values": {"is_altermagnet_without_the_4f_moments_of_Pr": false, "largest_spin_moment_within_a_sphere_without_the_4f_moments_of_Pr_μB": 0.72, "best_other_order_less_best_altermagnet_meV_per_magnetic_atom": -17}, "structure": {"cell": {"a": 3.918, "b": 12.61, "c": 9.549}, "sites": [["Pr", "4c", 0, 0.2531, 0.25], ["Yb", "4a", 0, 0, 0], ["S", "4c", 0, 0.915, 0.25], ["S", "8f", 0, 0.3574, 0.5644]], "relaxed_in": "r²SCAN", "starting_structure": "a calculated one from the Materials Project"}, "ground_state": {"method": "r²SCAN", "program": "our DFT code", "energy_above_hull_meV_per_atom": 16, "magnetic_order_without_the_4f_moments_of_Pr": "antiferromagnetic"}, "notes_on_the_results": {"notes": ["In the calculated order, spins are opposed in all of the Yb–Yb pairs at 3.92 Å and in half at 4.77 Å. The real crystal's pattern can be another.", "It isn't an altermagnet, since a translation takes one spin's atoms to the other's, which makes the two spins' bands the same at every k-point. Of the orders that were searched, the best altermagnet lies 17 meV per Yb higher. That compares the best order of each sort on the structure and k-points of the search's rougher runs, and so leaves out what each gains by relaxing.", "The remaining notes are on the crystal's structure and ground state.", "One structure of this formula that might lie lower, PrYbS₃ (structure by analogy, space group P2_1/m, with 40 atoms in its primitive cell), went uncalculated, so the energy above the hull may be too low.", "With an open 4f shell on Yb, the crystal may really have a gap: in our tests r²SCAN left none in NaYbS₂, to which HSE06 gave 2.2 eV.", "Spin–orbit coupling takes the ground state's density of states at the Fermi level from 0.15 to 0.23 per eV per atom."]}}